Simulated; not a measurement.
{"formula": "BaB2S6", "space_group": "Cmce", "property": "lattice thermal conductivity", "of": {"temperature_K": 600}, "method": {"name": "the phonons' Boltzmann equation with three-phonon, four-phonon and isotope scattering, and wave-like tunnelling between branches, on forces from r²SCAN", "program": "The DFT code, phono3py 4.13 and FourPhonon 1.3, with our own scripts for the force constants", "known_error": "In our test of r²SCAN near 300 K on 7 crystals with such strongly damped phonons, it was typically a factor of 1.4 from the measured value, and mostly too low."}, "notes": ["The crystal is taken as perfectly ordered, and any mixing of its elements on one kind of site, as in a solid solution, would usually lower the conductivity, and greatly if their masses differ widely.", "The conductivity is a mean over directions, for the perfect lattice as it is at 0 K, whether or not that survives to this temperature.", "The force constants were fitted to the forces in 78 randomly displaced supercells, with Born charges found by perturbation theory with r²SCAN.", "The strongest bonds set the cubic forces' share, which says little of a loosely held atom.", "The carriers' medians are weighted by the heat that each mode carries, and that of the free path needn't be the product of the other two. These medians follow whichever modes still carry the heat, so more scattering can raise them.", "The carriers' speed along a direction is only its part that way, and the figures that name no direction are of the mean.", "Branches are counted from the lowest at each wavevector.", "The phonons' mesh has 350 wavevectors, and a listed mode's share of the heat is that of all its equivalent wavevectors together. The modes nearest Γ also stand for the longer waves that the mesh misses, so their shares, and those of the lowest frequencies, depend on the mesh. The four-phonon rates are sampled at random, so the lifetime and share of a mode that is scattered mostly that way can be far off.", "Tunnelling between branches is in the conductivity, and is left out of the shares of the heat and of the medians.", "An element's sites are numbered in the order in which the structure lists them.", "Wavevectors q are in the reciprocal axes of the conventional cell.", "The remaining notes are on the crystal's structure and ground state.", "The gap in r²SCAN is typically 20 to 30% too narrow, by our tests."], "caution": "Some of these results are doubtful; see the notes after them.", "values": {"conductivity_W_per_m_K": 1.0, "conductivity_by_axis_W_per_m_K": {"a": 1.4, "b": 1.2, "c": 0.41}, "isotopically_pure_conductivity_W_per_m_K": 1.0, "conductivity_in_100_nm_grains_W_per_m_K": 0.9, "conductivity_by_axis_within_one_100_nm_grain_W_per_m_K": {"a": 1.3, "b": 1.1, "c": 0.3}, "frequency_below_which_heat_is_carried_in_100_nm_grains_cm-1": {"50%": 69, "90%": 298}, "percent_of_heat_by_the_lowest_three_branches_in_100_nm_grains": 27, "lattice_thermal_diffusivity_mm2_per_s": 0.56, "isochoric_heat_capacity_MJ_per_m3_K": 1.8, "heat_carriers": {"median_free_path_nm": 3.3, "median_speed_km_per_s": 1.8, "median_lifetime_ps": 1.6, "percent_of_heat_capacity_that_carries_half_the_heat": 1.9}, "heat_carriers_along_the_best_direction": {"median_speed_km_per_s": 1.6, "median_lifetime_ps": 1.1, "percent_of_heat_capacity_that_carries_half_the_heat": 2.3}, "heat_carriers_along_the_worst_direction": {"median_speed_km_per_s": 1.5, "median_lifetime_ps": 10, "percent_of_heat_capacity_that_carries_half_the_heat": 0.05}, "frequency_below_which_heat_is_carried_cm-1": {"50%": 56, "90%": 289}, "percent_of_heat_by_frequency_cm-1": {"0 to 50": 43, "50 to 100": 25, "100 to 150": 9, "150 to 200": 8, "200 to 250": 4, "250 to 300": 3, "300 to 350": 5, "over 350": 3}, "percent_of_heat_by_branch": {"1": 18, "2": 9, "3": 9, "4": 7, "5": 6, "6": 11, "7 to 54": 41}, "modes_that_carry_the_most_heat": [{"branch": 1, "at": "q = (1/5, 0, 0)", "equivalent_wavevectors": 2, "frequency_cm-1": 10, "speed_km_per_s": 1.6, "lifetime_ps": 120, "percent_of_heat": 4.6}, {"branch": 2, "at": "q = (0, 0, 1/5)", "equivalent_wavevectors": 2, "frequency_cm-1": 11, "speed_km_per_s": 1.5, "lifetime_ps": 110, "percent_of_heat": 4.0}, {"branch": 1, "at": "q = (1/5, 1/7, 0)", "equivalent_wavevectors": 4, "frequency_cm-1": 14, "speed_km_per_s": 1.6, "lifetime_ps": 36, "percent_of_heat": 2.5}, {"branch": 4, "at": "q = (0, 1/7, 1/5)", "equivalent_wavevectors": 4, "frequency_cm-1": 37, "speed_km_per_s": 4.6, "lifetime_ps": 4.3, "percent_of_heat": 2.4}, {"branch": 1, "at": "q = (0, 1/7, 0)", "equivalent_wavevectors": 2, "frequency_cm-1": 9, "speed_km_per_s": 1.4, "lifetime_ps": 62, "percent_of_heat": 2.0}, {"branch": 6, "at": "q = (1/5, 1/7, 0)", "equivalent_wavevectors": 4, "frequency_cm-1": 53, "speed_km_per_s": 4.9, "lifetime_ps": 3.0, "percent_of_heat": 1.8}, {"branch": 5, "at": "q = (1/5, 1/7, 2/5)", "equivalent_wavevectors": 8, "frequency_cm-1": 55, "speed_km_per_s": 4.1, "lifetime_ps": 2.3, "percent_of_heat": 1.5}, {"branch": 6, "at": "q = (1/5, 1/7, 1/5)", "equivalent_wavevectors": 8, "frequency_cm-1": 54, "speed_km_per_s": 3.9, "lifetime_ps": 2.1, "percent_of_heat": 1.5}], "heat_capacity_weighted_anharmonic_linewidth_percent_of_frequency": 7.0, "that_linewidth_without_four_phonon_scattering_percent": 4.0, "cubic_forces_at_classical_thermal_displacements_percent_of_harmonic": 22, "four_phonon_percent_of_heat_carrying_phonons_scattering": 22, "tunnelling_percent_of_conductivity": 26}, "structure": {"cell": {"a": 10.687, "b": 7.316, "c": 9.906}, "sites": [["Ba", "4a", 0, 0, 0], ["B", "8d", 0.3857, 0, 0], ["S", "8f", 0, 0.091, 0.3649], ["S", "16g", 0.2115, 0.1872, 0.5855]], "relaxed_in": "r²SCAN", "starting_structure": "a guess, made by putting other elements into another crystal's structure, and relaxing or resizing it with learned potentials"}, "ground_state": {"method": "r²SCAN", "program": "dft", "energy_above_hull_meV_per_atom": 0, "magnetic_order": "none"}, "notes_on_the_results": {"notes": ["The conductivity would be 36% higher without four-phonon scattering, and unchanged in the relaxation-time approximation.", "Our own correction for the longest sound waves, which phono3py's mesh samples poorly, gives 8% of the conductivity.", "The grains' walls are taken to scatter every phonon. The conductivity in grains includes 0.26 W/(m K) of tunnelling, which was calculated again with the walls' scattering added to the modes' widths. The values by axis within one grain include tunnelling.", "Tunnelling isn't calculated again for the mean values without four-phonon scattering and with one isotope of each element, but is held at 0.26 W/(m K).", "By the fitted force constants, the lowest optical mode at Γ is 26 cm⁻¹, moving the atoms mostly along b, with 54% of its kinetic energy on S (41% on S2 and 13% on S1) and 40% on Ba; and the lowest mode of the waves that double the cell, at q = (0, 0, 1/2), is 18 cm⁻¹, moving the atoms mostly along b, with 54% of its kinetic energy on S (37% on S2 and 17% on S1) and 40% on Ba. Under 40 cm⁻¹ the fit can be off by tens of cm⁻¹, and can hide a weak instability. A mode can be low because its atoms are heavy, so these shares needn't show which atom is held most loosely.", "At 600 K its phonons are strongly damped. Heat then also shifts their frequencies, which is left out, and can change the value by a third or more.", "A separate calculation of its harmonic spectrum, by frozen waves, found no imaginary mode at its own wavevectors."]}, "run_times": {"this_property": ["Drawing of randomly displaced supercells: 1 s on 4 vCPUs (AMD EPYC).", "r²SCAN single point, 82 runs: from 6 s (54 atoms, 6 k-points) to 25 s (90 atoms, 12 k-points) on 16 vCPUs (AMD EPYC), summing to 16 min.", "r²SCAN DFPT permittivity and Born charges with their ground state (18 atoms, 48 k-points, further k-points of its own for the field's response): 17 s on 16 vCPUs (AMD EPYC).", "phono3py and FourPhonon, phonon Boltzmann transport with three-phonon scattering and randomly sampled four-phonon processes, after a fit of force constants to given forces (18 atoms, 350 three-phonon q-points): 5.3 min on 16 vCPUs (AMD EPYC).", "Together these used 5.8 vCPU-hours."]}}